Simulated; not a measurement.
{"formula": "Ba2LaCu3O6", "space_group": "P4/mmm", "property": "magnetic ground state among collinear orders", "method": {"name": "r²SCAN+U (U = 3 eV on Cu)", "program": "dft", "known_error": "It can choose the wrong order, or give one to a crystal that really has none, and on three antiferromagnets of divalent Cu in our tests, r²SCAN with a U made the strongest coupling 1.3 to 1.9 times the measured one. Its competing phases and elements may have used one too. Put on one zero, their energies agreed within 0.13 meV per atom in nine of ten, but about one magnetic run in fifty ended in another state."}, "notes": ["The moments are spins alone, and a site's is that within a sphere whose radius is about 0.4 of its atom's shortest bond.", "A label such as Cu2 counts that element's sites, in the structure's order.", "In our tests on ten oxides and oxychlorides of divalent Cu, the gap in r²SCAN with a U missed measured ones by 0.4 eV on average, and was from 1.0 too narrow to 0.4 too wide."], "caution": "Some of these results are doubtful; see the notes after them.", "structure": {"cell": {"a": 3.917, "c": 11.947}, "sites": [["Ba", "2g", 0, 0, 0.3097], ["La", "1a", 0, 0, 0], ["Cu", "1d", 0.5, 0.5, 0.5], ["Cu", "2h", 0.5, 0.5, 0.1515], ["O", "2h", 0.5, 0.5, 0.3485], ["O", "4i", 0, 0.5, 0.1325]], "relaxed_in": "r²SCAN+U (U = 3 eV on Cu)", "starting_structure": "a calculated one from the Materials Project"}, "values": {"magnetic_order": "antiferromagnetic", "kind_of_order_is_decided_in_this_method": true, "net_moment_μB_per_formula_unit": 0.0, "site_moments_μB": {"Cu2": [0.59, -0.59]}, "list_of_orders": [{"order": "the ground state's order (spins opposed in all of the Cu2–Cu2 pairs at 3.67 Å, all at 3.92 Å and all at 8.27 Å)", "energy_meV_per_magnetic_atom": -159}, {"order": "spins opposed in all of the Cu2–Cu2 pairs at 3.67 Å, all at 3.92 Å and none at 8.27 Å", "energy_meV_per_magnetic_atom": -159}, {"order": "spins opposed in none of the Cu2–Cu2 pairs at 3.67 Å, all at 3.92 Å and all at 8.27 Å", "energy_meV_per_magnetic_atom": -157}, {"order": "spins opposed in none of the Cu2–Cu2 pairs at 3.67 Å, all at 3.92 Å and none at 8.27 Å", "energy_meV_per_magnetic_atom": -157}, {"order": "parallel spins", "energy_meV_per_magnetic_atom": 0}]}, "ground_state": {"method": "r²SCAN+U", "program": "dft", "energy_above_hull_meV_per_atom": 0}, "notes_on_the_results": {"notes": ["By their coarse meshes of k-points, the list's energies can be several meV off.", "Spins are opposed in all of the Cu2–Cu2 pairs at 3.62 Å and in all at 3.92 Å. The spins form (112) layers 1.0 to 1.5 Å apart, two up and two down. The pairs that O bridges at over 140° are Cu–O–Cu at 3.92 Å (167°), all opposed.", "This is the lowest state found from 13 collinear starts. The list's distances and energies, per magnetic atom, are from rougher runs with fewer k-points, on the structure relaxed from parallel spins. With the two compared states relaxed and with the full k-points, this state lies 164 meV per magnetic atom below parallel spins. The list leaves out further states, from −86 up. In the list, the state at 0 is a metal. The atoms that count as magnetic here are 2/3 of the Cu.", "The electrons with a U may settle in several states, and this is the lowest that a search found in this cell."]}}